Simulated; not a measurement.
{"fragment": "Hf(HBr)(NH2)", "formula": "HfH3NBr", "face": "HfN(100)", "about": "Part of a network of reactions for the thermal atomic layer deposition of HfN on itself. The slab was cut from the crystal at rev-vdW-DF2's lattice (a = 4.529 Å), and is 6.9 Å thick, with its lowest 50% of atoms held and Hf and N outermost. In rev-vdW-DF2 it had the lowest surface energy of 6 endings with the film's own formula, of 6 low-index faces that aren't polar, each in its smallest cell. In rev-vdW-DF2's tests of this slab with Cl, CO and an adatom, a finer k-mesh than the energies' moved an energy of adsorption by up to 0.02 eV (1.1%), a wider cell (where the site was the same) by 0.01 eV (0.6%), and more held layers by 0.07 eV (3.0%), where the percentages are of those energies' mean size. Its low work function can bring the program's warning of density in the vacuum, but 7.5 Å more vacuum moved the energies of NH₃, NH₂ and Br by at most 0.001 eV (0.1% of their binding). Vibrations are taken on a rigid slab, so by the reduced mass the stretch of a bond to one of its N, other than H's, can be a quarter or more too low.", "method": "Plane-wave PAW DFT. rev-vdW-DF2 made the structures and vibrations, from starts that learned potentials proposed, and r²SCAN+rVV10, optB88-vdW and RPBE are single points on those structures. optB88-vdW is close kin to rev-vdW-DF2, so their agreement shows little, and RPBE has no dispersion, so it binds large fragments too weakly. A star marks what is adsorbed. Each fragment is alone in its cell on a clean face, where a film that grows is crowded and rough. Energies are electronic, with no zero-point energy unless they say so. The slab is Hf40N40, with its lowest 40 atoms held, in a cell of 1.03 nm² by 25 Å, with a dipole correction. Its k-mesh is 2×2 shifted for structures and 3×3 for energies, which are extrapolated from a Gaussian smearing of 0.2 eV. Each energy had a search for lower electronic states. rev-vdW-DF2's also tested for a magnet, and the other methods have spin only where it found one. Free molecules and solids were relaxed in rev-vdW-DF2 too, in cells and meshes of their own, and each method has one cutoff for them and the slab. Atoms count as bonded within 1.22 times the sum of their covalent radii plus 0.1 Å, and hollows of different stacking aren't told apart. Wavenumbers are with the slab held still, so by the reduced mass the stretch of a bond to one of its atoms is too low, by up to about half where that atom is much the lighter.", "search": "The learned potential PET-MAD relaxed 112 starts, which were made by docking it at random sites. It then tried 64 changes to the lowest. Another learned potential relaxed 144 more starts. DFT relaxed 3 of the proposed structures.", "known_errors": ["Against 9 binding energies of H, O and small molecules on Ru, Rh and Ir, derived from measurements, the mean absolute error was 0.33 eV (29% of the mean size) in rev-vdW-DF2, 0.49 (43%) in r²SCAN+rVV10, 0.33 (29%) in optB88-vdW and 0.29 (25%) in RPBE. In rev-vdW-DF2, all of them were too strong. RPBE's error is mostly that of NH₃ and two alkanes, which it binds too weakly or not at all. In rev-vdW-DF2, 7 differences between them of over 0.2 eV (0.61 on average) were 25% off, and 100% had the right sign. So rev-vdW-DF2 missed our pass mark (0.2 eV and 25%, with differences under 50% off and 85% right in sign). Trends between faces are barely tested. No measured case had a halogen, a precursor or a large ligand, or was on Mo or a compound.", "In all 26 whole reactions that were checked against tabulated enthalpies (of metal halides, carbonyls and RuO₄), all four methods put the way from the gaseous precursor to the film too far uphill, by a mean 1.6 to 1.9 eV a molecule (47% to 57% of the mean size). Their spread doesn't show this error, and how it's shared among the steps is unknown.", "A random 75 early fragments were searched again, about three times as hard and from another seed. In rev-vdW-DF2 that found a state over 0.1 eV lower (3% of a mean formation energy) in 6 of them, by at most 0.8 eV. The larger ones among them had had about 50 to 65 starts on PET-MAD, where later ones have 112."], "first_starts_that_became_something_else_on_PET-MAD": {"Hf(NH2)Br* + H*": 84, "HfH(NH2)Br*": 10}, "outcome": "No minimum was found in which it stays whole. In rev-vdW-DF2 the lowest of its starts relaxed to Hf(NH2)Br* + H*.", "run_times": ["a search for a fragment's poses with the learned potential PET-MAD (86 atoms): 591 s on 16 vCPUs (Intel Xeon).", "relaxations with a learned potential, and not DFT (86 atoms): 22 s on one shared H100.", "rev-vdW-DF2 relaxation of a slab, 4 runs (80 to 86 atoms): 41 to 1,621 s each on 16 vCPUs (AMD EPYC, Intel Xeon).", "rev-vdW-DF2 single point on a slab, with a search for lower electronic states, 2 runs (80 atoms): 50 to 641 s each on 16 vCPUs (AMD EPYC, Intel Xeon).", "r²SCAN+rVV10 single point on a slab, with a search for lower electronic states (80 atoms): 185 s on 16 vCPUs (AMD EPYC).", "optB88-vdW single point on a slab, with a search for lower electronic states (80 atoms): 68 s on 16 vCPUs (AMD EPYC).", "RPBE single point on a slab, with a search for lower electronic states (80 atoms): 60 s on 16 vCPUs (AMD EPYC)."]}